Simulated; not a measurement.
{"formula": "C34H22S4", "space_group": "C2/m", "property": "orbital make-up of the electronic states", "method": {"name": "r²SCAN+rVV10, with Löwdin's projections of the states", "program": "our DFT code", "known_error": "In our tests on 61 crystals, our DFT code and VASP agreed within 0.05 eV on a centre and 1 point on a share nine times in ten, but another choice of orbitals often changes a share by 10 to 60% of itself, and typically moves a centre by 0.1 eV, or by 0.3 for an early metal's d and 0.7 for a metal's p."}, "notes": ["Our DFT code projects the states on free atoms' orbitals, made orthogonal by Löwdin's method, and our own script averages over energy, so counts and shares are approximate.", "A shell's centre is the mean energy of the middle 80% of its filled states, over all its element's atoms, and its marks are the means around their 10% and 90% points. Its count includes its share of the bonds, so a formally empty shell has one too.", "Energies are from the valence-band top, and states are counted down to −12 eV, or −17 for C 2p and S 3p. A shell may have gaps between its marks, so its centre is a mean and needn't be a level. Weight in a distant band can pull a mark far out, and the centre too.", "The shares of the highest filled and the lowest empty state are means over any states that are degenerate with them. Those within 0.3 eV can differ, since a flatter band nearby can outweigh that state.", "The rest of the states lies in shells that aren't named, such as most elements' outer s, or in no orbital, as between the atoms."], "caution": "The crystal's structure or ground state is in some doubt; see the notes after the results.", "values": {"filled_shells": {"C 2p": {"electrons_per_atom": 3.1, "centre_eV": null, "lower_mark_eV": null, "upper_mark_eV": -2.2}, "H 1s": {"electrons_per_atom": 0.7, "centre_eV": -6.96, "lower_mark_eV": -10.5, "upper_mark_eV": -4.4}, "S 3p": {"electrons_per_atom": 3.9, "centre_eV": -4.53, "lower_mark_eV": -9.2, "upper_mark_eV": -2.0}}, "shares_within_0.3_eV_of_the_valence_band_top_percent": {"C 2p": 78, "S 3p": 20, "the rest": 2}, "shares_within_0.3_eV_of_the_conduction_band_bottom_percent": {"C 2p": 93, "S 3p": 4, "the rest": 3}, "shares_of_the_highest_filled_state_percent": {"C 2p": 77, "S 3p": 22, "the rest": 2}, "shares_of_the_lowest_empty_state_percent": {"C 2p": 91, "S 3p": 5, "the rest": 4}}, "structure": {"cell": {"a": 10.385, "b": 20.991, "c": 6.042, "beta": 100.13}, "sites": [["C", "4g", 0, 0.1089, 0], ["C", "4g", 0, 0.2421, 0], ["C", "4g", 0, 0.3132, 0], ["C", "8j", 0.073, 0.3432, 0.1887], ["C", "8j", 0.0688, 0.142, 0.8588], ["C", "8j", 0.0694, 0.2082, 0.8603], ["C", "8j", 0.1419, 0.3125, 0.3815], ["C", "8j", 0.1831, 0.4185, 0.4921], ["C", "8j", 0.201, 0.3533, 0.5464], ["C", "8j", 0.2323, 0.467, 0.6427], ["H", "4g", 0, 0.0573, 0], ["H", "8j", 0.1226, 0.1165, 0.7482], ["H", "8j", 0.1241, 0.2342, 0.7525], ["H", "8j", 0.1435, 0.2612, 0.3952], ["H", "8j", 0.2186, 0.0532, 0.1994], ["H", "8j", 0.256, 0.3387, 0.7079], ["S", "8j", 0.0904, 0.4256, 0.2232]], "relaxed_in": "r²SCAN+rVV10", "starting_structure": "a measured one from the Crystallography Open Database"}, "ground_state": {"method": "r²SCAN+rVV10", "program": "our DFT code", "energy_above_hull_meV_per_atom": 201, "magnetic_order": "none"}, "notes_on_the_results": {"notes": ["Part of C 2p lies far down, among the s bands, which pull its lower mark down to −12.6 eV, and can pull its centre too, which comes out at −6.40 eV, so neither is given as a value.", "The remaining notes are on the crystal's structure and ground state.", "In our tests on crystals of molecules, so narrow a gap in r²SCAN+rVV10 was typically 25 to 40% narrower than HSE06's, which may itself be too narrow."]}, "run_times": {"this_property": ["Our DFT code, r²SCAN+rVV10 single point with density of states (60 atoms, 45 k-points, 360-point k-mesh for the density of states): 1.9 min on 16 vCPUs (AMD EPYC)."]}}